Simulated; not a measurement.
{"formula": "ZnInGaTeSe3", "space_group": "P1", "property": "surface energy and band edges", "of": {"face": "(0 1 -1)", "terminations": ["Te, with Ga at 0.93 Å beneath it as cut", "Zn, with Se at 0.49 Å beneath it as cut"]}, "method": {"name": "r²SCAN+rVV10 on a slab", "program": "dft"}, "notes": ["The cut breaks 2.7 Ga–Se (2.43 Å), 2.7 Zn–Se (2.46 Å) and 2.7 Zn–Te (2.63 Å) bonds per nm², for the two new faces together.", "The slab's two sides differ, so its energy and stress are their means, and any pair of numbers is in the order of the terminations.", "The slab is bare and stoichiometric. A learned potential (PET-OMat) chose its cut.", "The values leave out spin–orbit coupling.", "The remaining notes are on the crystal's structure and ground state.", "The gap in r²SCAN+rVV10 is typically 20 to 30% too narrow, by our tests.", "With spin–orbit coupling a gap in r²SCAN+rVV10 is usually too narrow, so it needn't be nearer the real one than the gap without."], "caution": "Some of these results are doubtful; see the notes after them.", "values": {"mean_surface_energy_J_per_m2": null, "ionisation_energy_eV": null, "electron_affinity_eV": null}, "structure": {"cell": {"a": 5.819, "b": 5.825, "c": 6.868, "alpha": 113.88, "beta": 113.79, "gamma": 91.3}, "sites": [["Zn", "1a", 0, 0, 0], ["In", "1a", 0.4861, 0.5177, 0.003], ["Ga", "1a", 0.2584, 0.7762, 0.5141], ["Te", "1a", 0.881, 0.3746, 0.2923], ["Se", "1a", 0.0983, 0.119, 0.7326], ["Se", "1a", 0.3785, 0.9175, 0.2747], ["Se", "1a", 0.6224, 0.6359, 0.7317]], "relaxed_in": "r²SCAN+rVV10", "starting_structure": "a calculated one from the Open Quantum Materials Database", "slab": {"atoms": 28, "thickness_A": 20.6, "surface_cell": {"a": 5.82, "b": 6.98, "gamma": 65.4}}}, "ground_state": {"method": "r²SCAN+rVV10", "program": "dft", "energy_above_hull_meV_per_atom": 19, "magnetic_order": "none"}, "notes_on_the_results": {"notes": ["As cut, the slab has an electric field inside, from a polar cut or from charge that passes between its sides, and it wasn't relaxed. Another termination of this face needn't have one. Such a field tilts a slab's levels, and makes its energy depend on its thickness. So its figures are unreliable, and none is given as a value."], "on_the_method": {"known_error": "None applies, since it gives no value."}}, "run_times": {"this_property": ["The learned potential PET-OMat, first guess at the structure, which DFT may not use (7 atoms): 8 s on 4 vCPUs (AMD EPYC).", "The learned potential PET-OMat, screening and relaxations of candidate slabs, 6 runs (at most 128 atoms): from 52 s (1 face) to 3.5 min (12 faces) on 16 vCPUs (AMD EPYC), summing to 8.4 min.", "r²SCAN+rVV10 single point, 41 runs: from 20 s (14 atoms, 40 k-points) to 42 min (56 atoms, 50 k-points, cell with vacuum) on 16 vCPUs, summing to 4.6 h.", "r²SCAN+rVV10 single point, 5 runs (7 atoms): from 16 s (54 k-points) to 32 s (60 k-points) on 4 vCPUs, summing to 2.1 min.", "r²SCAN+rVV10 relaxation in a fixed cell, 5 runs (cell with vacuum): from 10 min (42 atoms, 6 k-points, 8 steps) to 3.8 h (56 atoms, 28 k-points, 17 steps) on 16 vCPUs, summing to 5.9 h.", "r²SCAN+rVV10 single point with band energies (56 atoms, 8 k-points, bands at 22 k-points, cell with vacuum): 16 min on 16 vCPUs (Intel Xeon).", "r²SCAN+rVV10 single point with band energies, 2 runs (7 atoms, bands at 1 k-point): 27 s (45 k-points) and 32 s (4×4×4 k-mesh) on 4 vCPUs (Intel Xeon).", "HSE06 single point with band energies (7 atoms, 4×4×4 k-mesh, bands at 1 k-point): 2.2 min on 16 vCPUs (Intel Xeon).", "HSE06 single point (42 atoms, 6 k-points, cell with vacuum): 80 min on 16 vCPUs (Intel Xeon).", "HSE06 single point (42 atoms, 8 k-points, cell with vacuum): 85 min on 32 vCPUs (AMD EPYC).", "Together these used 242 vCPU-hours.", "These runs were for 12 cuts of its faces together."]}}